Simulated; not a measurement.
{"formula": "AgCuHfSe3", "space_group": "Cmcm", "property": "refractive index and optical absorption", "method": {"name": "r²SCAN by independent particles, moved to HSE06's gap, without excitons, local fields, phonons or spin–orbit coupling", "program": "dft", "known_error": "In our tests on 54 crystals with direct gaps over 1.2 eV, it missed the refractive index measured below the gap by 3% on average, while Abbe numbers were about a quarter too high, and absorption near the edge was often only half the measured."}, "notes": ["The onsets share the error of HSE06's gap. In our tests on nine compounds of Cu with an early transition metal, HSE06 was usually too wide, by 0.3 eV on average, and in two such oxides of Ag it was within 0.25.", "The remaining notes are on the crystal's structure and ground state.", "r²SCAN puts Cu's and Ag's filled d levels too high, so such a compound's gap is typically 0.6 to 1.1 eV too narrow, and can close."], "caution": "Some of these results are doubtful; see the notes after them.", "structure": {"cell": {"a": 3.771, "b": 12.986, "c": 10.145}, "sites": [["Ag", "4c", 0, 0.2295, 0.25], ["Cu", "4c", 0, 0.5352, 0.25], ["Hf", "4a", 0, 0, 0], ["Se", "4c", 0, 0.9133, 0.25], ["Se", "8f", 0, 0.3608, 0.555]], "relaxed_in": "r²SCAN", "starting_structure": "a calculated one from the Open Quantum Materials Database"}, "values": {"refractive_index_at_long_wavelengths": 3.33, "electronic_permittivity": 11.1, "refractive_index_at_589_nm": 4.06, "refractive_index_at_589_nm_by_polarisation": {"along a": 4.13, "along b": 3.5, "along c": 4.5}, "birefringence_at_long_wavelengths": 0.355, "birefringence_at_589_nm": 1.0, "abbe_number": null, "onset_of_direct_absorption_at_1_per_μm_eV": 1.11, "onset_above_band_gap_eV": 0.08, "onset_of_direct_absorption_at_10_per_μm_eV": 2.21, "direct_absorption_at_589_nm_per_μm": 7.4, "efficiency_of_an_ideal_solar_cell_0.5_μm_thick_by_direct_absorption_percent": 29.4}, "ground_state": {"method": "r²SCAN", "program": "dft", "energy_above_hull_meV_per_atom": 60, "magnetic_order": "none"}, "notes_on_the_results": {"notes": ["Every transition is moved up by 0.48 eV, which makes the least direct gap 1.05 eV, as in HSE06. That is also its band gap, to within 0.02 eV.", "The transition across r²SCAN's least direct gap, at Γ, is weak: its Kane energy 2|p|²/m is 0.04 eV, as a mean over polarisations (0.11 along a, 0.00 along b and 0.00 along c). The first transition at that point whose mean Kane energy is 1 eV or more lies 0.33 eV higher.", "Some polarisation reaches 1 per μm at 1.08 eV, and at 1.49 eV all of them do, a spread of 0.41 eV. By axis, it is first reached at 1.08 eV along a, 1.36 eV along b and 1.49 eV along c.", "Up to 8 eV, the mean ε₂, smoothed by 0.1 eV, has peaks of 17 at 2.8 eV and 10 at 6.1 eV.", "Light of 589 nm lies above the direct gap, so the index there is the real part of a complex one, which we haven't tested and which can change fast with the wavelength. The mean index rises by 0.7445 from 656 to 486 nm, for an Abbe number of 4.1, which doesn't count, since the crystal absorbs at or near those wavelengths.", "Sunlight (AM1.5G) offers 46.5 mA/cm² above the band gap of 1.03 eV, of which a film 500 nm thick on a mirror, with no reflection at its front, absorbs 43.1. With only the radiative loss of a perfect absorber with that gap, a film's efficiency would be 29.4%."]}, "run_times": {"this_property": ["HSE06 single point with band energies (12 atoms, 96 k-points, bands at 3 k-points): 42 s on 16 vCPUs (AMD EPYC).", "HSE06 single point (12 atoms, 96 k-points): 46 s on 16 vCPUs (AMD EPYC).", "r²SCAN single point with independent-particle optics (12 atoms, 144 k-points, 170 bands, k·p interpolation between the k-points): 2.3 min on 4 vCPUs (AMD EPYC).", "r²SCAN single point with independent-particle optics (12 atoms, 144 k-points, 1 k-point for the optics, 28 empty bands): 46 s on 4 vCPUs (AMD EPYC).", "Together these used 36 vCPU-minutes."]}}